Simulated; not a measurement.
{"material": "amorphous Ca₀.₆Y₀.₄O₁.₂ on GaN", "family": "amorphous insulators on GaN and silicon carbide", "design": {"channel": "GaN", "host": "Ca", "guest": "Y", "share": 0.4, "nitrogen": 0}, "what": "one cell of amorphous Ca₀.₆Y₀.₄O₁.₂", "formula": "Ca30Y20O60", "method": "Quenched from the melt with the learned potential PET-MAD, which also gave the vibrations, and relaxed with its cell in r²SCAN (our DFT code). The gap with vibrations is from one snapshot, so its difference from the gap at rest is noisy. A gap is at Γ. It passes over one filled level for every 20 anions, and up to as many empty ones that are spread over fewer than ten atoms. The optical permittivity is from r²SCAN in VASP.", "check_against_measurements": {"summary": "Barriers for holes were compared with 18 photoemission values from three groups, mostly of simple oxides on GaN. A change of insulator within one group's values was 0.63 eV off, against 1.03 eV for predicting no change, but among the metal oxides alone it was hardly better than predicting no change. Barriers for electrons failed the same check (1.6 eV off, no better than no change), and oxynitrides, the interface's own dipole and the other properties are unchecked.", "properties": {"barrier for holes": {"bar": "missed, with an error in a change of 0.63 eV, where 0.5 was allowed and predicting no change gives 1.03", "least_change_taken_as_resolved": "0.65 eV"}}, "failed": {"barrier for electrons": "an error in a change of 1.63 eV, against a bar of 0.50 and 1.60 for predicting no change"}}, "known_limit": "Against 12 measured cases on GaN and SiC, ten of this method's conduction edges were within about 0.8 eV, as often high as low. MgO's was about 3 eV too low, and that of an oxide of Al and Ti 1.5 eV too high. So a change in the barrier for electrons between insulators was no better than predicting none.", "caveats": ["By our own rule, a cell is partly crystallised if its cations' strongest Bragg peak is over half a perfect crystal's. Glassy ones have 0.15 to 0.4 of it, and some lie between.", "The hybrid's gaps of these glasses can miss those of real films by about 2 eV either way. Silica's is 9.9 eV against a measured 8.9 (Afanas'ev and Stesmans, 2000), and MgO's barriers on GaN are 2.3 eV for holes and 0.1 for electrons, against a measured 1.2 and 2.8 (Supardan and colleagues, 2019)."], "quench_ps": 13.8, "partly_crystallised": false, "density_g_cm3": 3.479, "optical_permittivity_zz": 3.253, "gap_ev": {"r2scan": 3.371, "hse06": 4.267, "dielectric_dependent_pbe0": 5.471, "dielectric_dependent_pbe0_with_vibrations": 5.218}, "cations": {"Ca": {"anions_around": 5.167, "median_bond_angstrom": 2.32}, "Y": {"anions_around": 5.85, "median_bond_angstrom": 2.274}}, "largest_force_left_ev_angstrom": 0.044, "structure_from_learned_potential": {"lattice_angstrom": [[12.368, 0.0, 0.0], [0.0, 12.368, 0.0], [0.0, 0.0, 12.368]], "sites_fractional": [["Ca", 0.4172, 0.3529, 0.1657], ["O", 0.3965, 0.494, 0.2866], ["O", 0.2585, 0.6081, 0.701], ["Y", 0.8744, 0.0925, 0.3953], ["O", 0.4342, 0.199, 0.0663], ["Y", 0.6646, 0.1762, 0.8357], ["O", 0.53, 0.6674, 0.1581], ["O", 0.3036, 0.7478, 0.9947], ["Y", 0.9222, 0.1837, 0.7592], ["O", 0.5183, 0.0541, 0.3153], ["Y", 0.7633, 0.9745, 0.6487], ["O", 0.8677, 0.4131, 0.5378], ["Y", 0.1732, 0.4294, 0.0194], ["Ca", 0.8891, 0.4458, 0.7243], ["O", 0.2427, 0.0628, 0.9379], ["Ca", 0.7563, 0.3158, 0.2864], ["Y", 0.4866, 0.8051, 0.0592], ["Y", 0.393, 0.6636, 0.3712], ["Y", 0.5335, 0.4141, 0.3885], ["O", 0.5309, 0.7337, 0.9082], ["Ca", 0.7512, 0.2662, 0.5787], ["O", 0.1618, 0.5692, 0.1296], ["O", 0.6022, 0.9374, 0.1133], ["Y", 0.2083, 0.9061, 0.0537], ["O", 0.2274, 0.3509, 0.8546], ["Ca", 0.4284, 0.0624, 0.9415], ["O", 0.3132, 0.7497, 0.2458], ["Ca", 0.4806, 0.3024, 0.6379], ["O", 0.0638, 0.1118, 0.4192], ["Ca", 0.3429, 0.9091, 0.5565], ["O", 0.7795, 0.7659, 0.2671], ["O", 0.5803, 0.0018, 0.8548], ["Y", 0.2593, 0.4214, 0.3824], ["Ca", 0.4066, 0.356, 0.8857], ["Ca", 0.483, 0.0583, 0.7024], ["O", 0.5721, 0.2954, 0.2484], ["Ca", 0.0457, 0.9978, 0.5845], ["Ca", 0.5833, 0.7596, 0.5288], ["O", 0.0357, 0.3253, 0.7136], ["O", 0.1273, 0.0535, 0.1711], ["O", 0.2792, 0.2689, 0.273], ["Y", 0.1165, 0.9659, 0.3148], ["Ca", 0.9571, 0.1258, 0.0944], ["O", 0.7624, 0.6927, 0.5056], ["O", 0.2801, 0.9774, 0.3868], ["Ca", 0.7179, 0.9773, 0.9766], ["Ca", 0.3486, 0.6062, 0.1225], ["O", 0.7247, 0.1908, 0.4129], ["O", 0.6487, 0.1336, 0.6471], ["O", 0.0251, 0.7112, 0.421], ["Ca", 0.1203, 0.6862, 0.9899], ["Ca", 0.917, 0.8448, 0.1662], ["O", 0.7447, 0.8313, 0.7565], ["Ca", 0.6621, 0.9089, 0.282], ["O", 0.3823, 0.9047, 0.7568], ["O", 0.8974, 0.1339, 0.5804], ["Ca", 0.0858, 0.2434, 0.2751], ["O", 0.9391, 0.9408, 0.3207], ["O", 0.7557, 0.562, 0.7044], ["O", 0.222, 0.5891, 0.4231], ["O", 0.9047, 0.2069, 0.2549], ["Y", 0.6469, 0.651, 0.2879], ["Ca", 0.6018, 0.5771, 0.8022], ["O", 0.1745, 0.8703, 0.6129], ["Y", 0.1729, 0.6982, 0.5652], ["O", 0.5193, 0.6885, 0.6896], ["Y", 0.5995, 0.0758, 0.4751], ["O", 0.1287, 0.2655, 0.0636], ["Ca", 0.9618, 0.9675, 0.8826], ["Ca", 0.4159, 0.5586, 0.6121], ["O", 0.3488, 0.4484, 0.032], ["Y", 0.5694, 0.1367, 0.1538], ["Y", 0.1451, 0.4789, 0.7495], ["O", 0.7039, 0.4861, 0.3388], ["O", 0.0311, 0.5795, 0.6397], ["Ca", 0.3517, 0.1437, 0.3913], ["O", 0.539, 0.7938, 0.3517], ["Ca", 0.9985, 0.5294, 0.4671], ["Ca", 0.4043, 0.9088, 0.2756], ["O", 0.3539, 0.7372, 0.5232], ["Ca", 0.2048, 0.9396, 0.7861], ["O", 0.578, 0.9273, 0.6039], ["Ca", 0.3609, 0.7175, 0.8163], ["O", 0.3832, 0.386, 0.4989], ["O", 0.9075, 0.8782, 0.5921], ["O", 0.7444, 0.9647, 0.4435], ["O", 0.4769, 0.4547, 0.7526], ["Ca", 0.0211, 0.2739, 0.5356], ["O", 0.1044, 0.8554, 0.9138], ["O", 0.8082, 0.0537, 0.8046], ["Ca", 0.2645, 0.1536, 0.1154], ["O", 0.545, 0.5874, 0.4508], ["O", 0.0881, 0.3764, 0.4056], ["O", 0.0855, 0.5338, 0.8992], ["O", 0.8853, 0.9629, 0.0435], ["Y", 0.1434, 0.1948, 0.8787], ["O", 0.4844, 0.2074, 0.8099], ["O", 0.0958, 0.8229, 0.1682], ["Ca", 0.1425, 0.6812, 0.2727], ["O", 0.4358, 0.1263, 0.5437], ["O", 0.6792, 0.1526, 0.016], ["Ca", 0.855, 0.7149, 0.6762], ["O", 0.6134, 0.378, 0.5412], ["O", 0.7859, 0.295, 0.767], ["O", 0.0819, 0.0725, 0.7461], ["Y", 0.72, 0.5212, 0.53], ["O", 0.9812, 0.155, 0.9218], ["Y", 0.8733, 0.8082, 0.4281], ["Y", 0.5705, 0.8415, 0.7733], ["O", 0.3731, 0.956, 0.0973]]}, "structure_after_r2scan": {"lattice_angstrom": [[12.412, 0.038, 0.168], [0.038, 12.29, -0.002], [0.168, -0.002, 12.33]], "sites_fractional": [["Ca", 0.4183, 0.3522, 0.1651], ["O", 0.3987, 0.4933, 0.2866], ["O", 0.2559, 0.6096, 0.7038], ["Y", 0.8763, 0.0925, 0.3964], ["O", 0.4338, 0.199, 0.064], ["Y", 0.6612, 0.1761, 0.8355], ["O", 0.5317, 0.664, 0.1554], ["O", 0.305, 0.7479, 0.9966], ["Y", 0.9209, 0.1853, 0.7631], ["O", 0.5203, 0.0537, 0.3164], ["Y", 0.7646, 0.9765, 0.6495], ["O", 0.8689, 0.4144, 0.5371], ["Y", 0.1715, 0.4293, 0.0227], ["Ca", 0.8859, 0.4474, 0.7214], ["O", 0.241, 0.0643, 0.9367], ["Ca", 0.7554, 0.3123, 0.2817], ["Y", 0.4855, 0.8038, 0.059], ["Y", 0.3945, 0.664, 0.3699], ["Y", 0.535, 0.4137, 0.3872], ["O", 0.5298, 0.7316, 0.9072], ["Ca", 0.751, 0.2669, 0.5797], ["O", 0.1637, 0.5673, 0.1353], ["O", 0.6, 0.9353, 0.1132], ["Y", 0.2097, 0.9066, 0.0537], ["O", 0.2252, 0.3529, 0.8554], ["Ca", 0.4258, 0.0614, 0.9391], ["O", 0.3161, 0.7513, 0.2454], ["Ca", 0.4792, 0.3035, 0.6374], ["O", 0.0632, 0.1103, 0.4191], ["Ca", 0.3422, 0.9104, 0.5558], ["O", 0.7806, 0.7651, 0.2648], ["O", 0.5807, 0.0011, 0.8546], ["Y", 0.2616, 0.4203, 0.3837], ["Ca", 0.4032, 0.3547, 0.8857], ["Ca", 0.4826, 0.0579, 0.7021], ["O", 0.5715, 0.2931, 0.2467], ["Ca", 0.0461, 0.9984, 0.5854], ["Ca", 0.5826, 0.7601, 0.5255], ["O", 0.0343, 0.3275, 0.716], ["O", 0.1292, 0.0504, 0.1716], ["O", 0.2805, 0.2678, 0.2732], ["Y", 0.1183, 0.964, 0.3165], ["Ca", 0.9614, 0.1235, 0.0976], ["O", 0.7616, 0.6938, 0.5041], ["O", 0.2807, 0.9791, 0.3873], ["Ca", 0.7184, 0.9763, 0.9753], ["Ca", 0.3496, 0.6043, 0.1215], ["O", 0.7261, 0.1916, 0.4134], ["O", 0.6489, 0.133, 0.6473], ["O", 0.0264, 0.7142, 0.4234], ["Ca", 0.1216, 0.6882, 0.9966], ["Ca", 0.9194, 0.8433, 0.1649], ["O", 0.7447, 0.8317, 0.7566], ["Ca", 0.6637, 0.9089, 0.2792], ["O", 0.3824, 0.905, 0.7589], ["O", 0.8961, 0.1347, 0.5828], ["Ca", 0.0873, 0.2437, 0.2766], ["O", 0.9418, 0.941, 0.3173], ["O", 0.7524, 0.5621, 0.7006], ["O", 0.2218, 0.5884, 0.4257], ["O", 0.9072, 0.2064, 0.2563], ["Y", 0.6479, 0.6494, 0.2828], ["Ca", 0.5985, 0.5757, 0.7992], ["O", 0.1748, 0.8717, 0.615], ["Y", 0.1726, 0.6988, 0.5687], ["O", 0.5189, 0.6885, 0.6873], ["Y", 0.6015, 0.0757, 0.4752], ["O", 0.1264, 0.2641, 0.0666], ["Ca", 0.9623, 0.9678, 0.8837], ["Ca", 0.4144, 0.56, 0.6121], ["O", 0.3461, 0.446, 0.0335], ["Y", 0.5662, 0.1344, 0.151], ["Y", 0.1415, 0.4812, 0.7543], ["O", 0.7044, 0.4838, 0.3344], ["O", 0.0296, 0.5799, 0.6428], ["Ca", 0.3564, 0.1438, 0.3911], ["O", 0.5399, 0.7936, 0.3483], ["Ca", 0.0031, 0.5304, 0.4685], ["Ca", 0.4064, 0.9105, 0.2744], ["O", 0.3538, 0.7373, 0.5233], ["Ca", 0.2044, 0.941, 0.7863], ["O", 0.5795, 0.9268, 0.6033], ["Ca", 0.3606, 0.7183, 0.8169], ["O", 0.3834, 0.3859, 0.4996], ["O", 0.9074, 0.8803, 0.588], ["O", 0.7455, 0.9643, 0.4408], ["O", 0.4732, 0.4558, 0.7526], ["Ca", 0.0202, 0.2747, 0.5374], ["O", 0.1055, 0.8565, 0.9159], ["O", 0.8083, 0.0537, 0.8064], ["Ca", 0.2643, 0.1538, 0.1145], ["O", 0.5457, 0.5876, 0.4474], ["O", 0.0911, 0.3757, 0.4076], ["O", 0.0847, 0.5361, 0.9071], ["O", 0.8832, 0.9628, 0.045], ["Y", 0.1411, 0.1966, 0.8785], ["O", 0.4825, 0.2069, 0.8093], ["O", 0.0971, 0.8175, 0.1654], ["Ca", 0.1456, 0.6818, 0.2755], ["O", 0.4359, 0.1259, 0.5447], ["O", 0.6773, 0.1518, 0.0144], ["Ca", 0.8528, 0.7148, 0.6716], ["O", 0.6133, 0.3788, 0.5402], ["O", 0.7831, 0.2961, 0.7671], ["O", 0.0811, 0.074, 0.7463], ["Y", 0.7201, 0.5212, 0.5261], ["O", 0.9795, 0.1556, 0.9244], ["Y", 0.8725, 0.809, 0.4254], ["Y", 0.5709, 0.8408, 0.7721], ["O", 0.3723, 0.9594, 0.0975]]}, "run_times": ["r²SCAN and HSE06 on the channel's crystal in our DFT code (4 atoms): 11 s on 16 vCPUs (Intel Xeon).", "melt, quench and vibrations of the glass with PET-MAD, 6 runs (110 atoms): 2,236 to 2,325 s each on 4 vCPUs (AMD EPYC).", "r²SCAN relaxation of the glass in our DFT code, 6 runs (110 atoms): 191 to 569 s each on 16 vCPUs (Intel Xeon).", "levels of the glass in our DFT code, once with HSE06 and twice with dielectric-dependent PBE0, 6 runs (110 atoms): 421 to 804 s each on 16 vCPUs (Intel Xeon).", "melt and quench of the insulator on the channel with PET-MAD, 10 runs (287 atoms): 636 to 1,698 s each on 16 vCPUs (AMD EPYC, Intel Xeon).", "r²SCAN relaxation of the stack in our DFT code, 10 runs (377 atoms): 643 to 1,570 s each on 16 vCPUs (Intel Xeon)."]}